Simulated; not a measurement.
{"formula": "Rb2Sc4O7", "space_group": "P-31m", "property": "band gap", "method": {"name": "HSE06, without phonons or spin–orbit coupling, but for the values that name the coupling", "program": "dft", "known_error": "In our tests on crystals other than halides to which it gave 4 to 6 eV, HSE06 missed 14 measured band gaps by 0.4 eV on average, nearly always too narrow, and 28 edges of absorption by as much, either way."}, "values": {"band_gap_eV": 5.99, "gap_type": "indirect", "valence_top_at": "L", "conduction_bottom_at": "Γ", "least_direct_gap_eV": 6.14, "least_direct_gap_at": "M", "band_gap_with_spin_orbit_eV": 5.99}, "structure": {"cell": {"a": 5.51, "c": 7.219}, "sites": [["Rb", "2c", "1/3", "2/3", 0], ["Sc", "2d", "1/3", "2/3", 0.5], ["Sc", "2e", 0, 0, 0.2717], ["O", "1a", 0, 0, 0], ["O", "6k", 0.352, 0, 0.3389]], "relaxed_in": "r²SCAN", "starting_structure": "a calculated one from the Open Quantum Materials Database"}, "ground_state": {"method": "r²SCAN", "program": "dft", "energy_above_hull_meV_per_atom": 31, "band_gap_eV": 4.83, "magnetic_order": "none"}, "notes_on_the_results": {"notes": ["Spin–orbit coupling doesn't change the gap in r²SCAN on this structure, and so is taken not to change HSE06's."]}, "run_times": {"this_property": ["HSE06 single point (13 atoms, 24 k-points): 8 s on 16 vCPUs (AMD EPYC).", "r²SCAN+SOC single point with band energies (13 atoms, 4×4×4 k-mesh, with a search for the band edges over many further k-points): 4 s on 16 vCPUs (AMD EPYC).", "Together these used 3.2 vCPU-minutes.", "Of these, the runs added for a study of the band edges with spin–orbit coupling (methods run: r²SCAN+SOC) used 64 vCPU-seconds.", "A calculation may also rest on runs that weren't added for it."]}}